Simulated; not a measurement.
{"formula": "SnWF5", "space_group": "C2/c", "property": "dielectric response", "method": {"name": "r²SCAN+U (U = 3 eV on W) finite displacements for the vibrations and the Born charges, by forces and Berry phases, and HSE06 perturbation theory for the electronic permittivity, at 0 K, in its magnetic order", "program": "dft", "known_error": "In our tests of this method on magnetic insulators in which HSE06 gave a value, most of them with a U, the electronic permittivity was typically 5% from the measured one (12 crystals, whose mean errors reached 10%), and the static one typically 7% (15, many measured at room temperature, whose mean errors reached 21%), but no tested crystal had a moment on a 4d or 5d metal."}, "notes": ["Perturbation theory here doesn't take r²SCAN with spin, so the electronic permittivity is HSE06's, on the same structure.", "The indices and the reflectance, at normal incidence, hold well below the gap and above the vibrations, and the polarisability is by Clausius and Mossotti's relation. A single permittivity is a mean over directions, and the single index and the reflectance follow from the mean electronic permittivity. The principal indices are listed lowest first, and the birefringence is their spread.", "Tensors have x along a and y in the plane of a and b, and a Born tensor is that of the atom at its site's listed position, with a row for each direction of the field. An element's sites are numbered in the structure's order.", "The listed frequencies are harmonic, at Γ and transverse, with each degenerate set given once, and a negative one is imaginary. Stability away from Γ wasn't calculated.", "The values leave out spin–orbit coupling.", "The remaining notes are on the crystal's structure and ground state.", "The gap in r²SCAN+U may be too narrow, but a U on Mo or W can also open a gap in a crystal that is really a metal.", "The magnetic orders were compared without spin–orbit coupling, which is strong on W, and can change which is lowest.", "r²SCAN+U can choose the wrong magnetic order, or give one to a crystal that really has none."], "caution": "Some of these results are doubtful; see the notes after them.", "structure": {"cell": {"a": 7.328, "b": 7.506, "c": 7.778, "beta": 97.89}, "sites": [["Sn", "4e", 0, 0.4608, 0.25], ["W", "4a", 0, 0, 0], ["F", "4e", 0, 0.8979, 0.25], ["F", "8f", 0.1036, 0.2346, 0.1218], ["F", "8f", 0.2745, 0.0698, 0.5091]], "relaxed_in": "r²SCAN+U (U = 3 eV on W)", "starting_structure": "a calculated one from the Alexandria database"}, "values": {"static_permittivity": null, "electronic_permittivity": 2.98, "ionic_permittivity": null, "refractive_index": 1.73, "principal_refractive_indices": [1.685, 1.718, 1.772], "birefringence": 0.087, "reflectance_below_the_gap": 0.071, "electronic_polarisability_Å3_per_formula_unit": 10.0, "static_permittivity_tensor": null, "electronic_permittivity_tensor": [[2.96, 0, 0.04], [0, 2.84, 0], [0.04, 0, 3.13]], "born_charges_e": [{"site": "Sn", "mean": 3.1, "tensor": [[2.7, 0, 0.49], [0, 3.03, 0], [0.2, 0, 3.58]]}, {"site": "W", "mean": 3.45, "tensor": [[3.69, -0.27, -0.04], [0.3, 3.13, 0.23], [0.41, 0.03, 3.53]]}, {"site": "F1", "mean": -1.21, "tensor": [[-0.55, 0, 0.26], [0, -0.79, 0], [0.25, 0, -2.28]]}, {"site": "F2", "mean": -1.28, "tensor": [[-0.68, 0.3, 0.13], [0.05, -2.13, -0.78], [0.05, -0.89, -1.03]]}, {"site": "F3", "mean": -1.39, "tensor": [[-2.24, -0.11, -0.48], [-0.12, -0.55, -0.08], [-0.48, 0.05, -1.38]]}], "infrared_active_frequencies_cm-1": [34, 84, 106, 111, 124, 149, 154, 176, 179, 183, 206, 220, 270, 270, 295, 322, 383, 403, 408, 440, 456], "permittivity_that_each_adds": null, "other_optical_frequencies_cm-1": [-76, 62, 90, 90, 102, 131, 142, 169, 219, 237, 243, 258, 280, 424, 433, 456, 511, 575], "highest_polar_longitudinal_frequency_cm-1": 542}, "ground_state": {"method": "r²SCAN+U", "program": "dft", "energy_above_hull_meV_per_atom": 25, "magnetic_order": "antiferromagnetic"}, "notes_on_the_results": {"notes": ["The static permittivity is too unsure to count as a result. A vibration at Γ is imaginary, at 76i cm⁻¹, so in r²SCAN+U the crystal would distort, unless zero-point motion or heat holds it. The ions' response holds only at a minimum. Moving the atoms along the vibration at 76i cm⁻¹ would lower the space group to P-1. As calculated, the static permittivity would be 6.74 along b, and from 8.39 to 32.8 in the plane of a and c, with a mean of 16.0.", "The lowest optical vibration's kinetic energy is 95% F, and the highest one's 99% F.", "By site, the lowest vibration's kinetic energy is 81% F3 and 14% F1.", "The structure's symmetry forbids piezoelectricity.", "For comparison, the crystal was relaxed again and calculated wholly in PBEsol, with a U of 6.2 eV on W. Its volume there is 0.1% smaller. Its gap on the k-mesh is then 3.35 eV. That gives a mean electronic permittivity of 3.09 and no firm static one, with the lowest vibration at 59i cm⁻¹. That relaxation, and any run in PBEsol with phonons or Berry phases, count in this record's times, but not in its values.", "The remaining notes are on the crystal's structure and ground state.", "The crystal's relaxation moved far from the starting structure.", "The lowest calculated mixture of competing phases rests on the fitted energy of W, with which that metal's compounds are usually off by 0.1 eV for each of its atoms, and seldom by over 0.3. Alloys and other metal-rich compounds of W are left out in r²SCAN+U, and one of them might lower the mixture."]}, "run_times": {"this_property": ["r²SCAN+U finite-difference Γ-point phonons with their ground state (28 atoms, 24 k-points, spin-polarised): 4.8 min on 16 vCPUs (AMD EPYC).", "r²SCAN+U single point with Berry-phase polarisation, 22 runs (28 atoms, 36 k-points, spin-polarised): 9 to 37 s each on 16 vCPUs (AMD EPYC), summing to 10 min.", "HSE06 single point (28 atoms, 8 k-points, spin-polarised): 27 s on 16 vCPUs (AMD EPYC).", "HSE06 DFPT permittivity and Born charges with their ground state (28 atoms, 8 k-points, further k-points of its own for the field's response, spin-polarised): 5.1 min on 32 vCPUs (Intel Xeon).", "PBEsol+U single point (28 atoms, 24 k-points, spin-polarised): 23 s on 4 vCPUs (AMD EPYC).", "PBEsol+U single point (28 atoms, 90 k-points, spin-polarised): 16 s on 16 vCPUs (AMD EPYC).", "PBEsol+U relaxation (28 atoms, 24 k-points, spin-polarised, 7 steps): 15 s on 16 vCPUs (AMD EPYC).", "PBEsol+U single point with band energies, 3 runs (28 atoms, 90 k-points, spin-polarised): from 19 s (bands at 11 k-points) to 32 s (bands at 82 k-points) on 16 vCPUs (AMD EPYC), summing to 78 s.", "PBEsol+U DFPT Γ-point phonons, permittivity and Born charges with their ground state (28 atoms, 24 k-points, further k-points of its own for the field's response, spin-polarised): 1.8 min on 16 vCPUs (AMD EPYC).", "Together these used 7.9 vCPU-hours."]}}